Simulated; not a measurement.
{"formula": "Y2CuGe4O12", "space_group": "P-1", "property": "dielectric response", "method": {"name": "r²SCAN finite displacements for the vibrations and the Born charges, by forces and Berry phases, and HSE06 perturbation theory for the electronic permittivity, at 0 K, in its magnetic order", "program": "dft", "known_error": "In our tests of this method on magnetic insulators in which HSE06 gave a value, most of them with a U, the electronic permittivity was typically 5% from the measured one (12 crystals, whose mean errors reached 10%), and the static one typically 7% (15, many measured at room temperature, whose mean errors reached 21%)."}, "notes": ["Perturbation theory here doesn't take r²SCAN with spin, so the electronic permittivity is HSE06's, on the same structure.", "The indices and the reflectance, at normal incidence, hold well below the gap and above the vibrations, and the polarisability is by Clausius and Mossotti's relation. A single permittivity is a mean over directions, and the single index and the reflectance follow from the mean electronic permittivity. The principal indices are listed lowest first, and the birefringence is their spread.", "Tensors have x along a and y in the plane of a and b, and a Born tensor is that of the atom at its site's listed position, with a row for each direction of the field. An element's sites are numbered in the structure's order.", "The listed frequencies are harmonic, at Γ and transverse, with each degenerate set given once. Stability away from Γ wasn't calculated.", "The remaining notes are on the crystal's structure and ground state.", "r²SCAN can choose the wrong magnetic order, or give one to a crystal that really has none."], "caution": "The crystal's structure or ground state is in some doubt; see the notes after the results.", "structure": {"cell": {"a": 4.921, "b": 7.207, "c": 7.931, "alpha": 66.37, "beta": 87.04, "gamma": 77.26}, "sites": [["Y", "2i", 0.0462, 0.7693, 0.4522], ["Cu", "1a", 0, 0, 0], ["Ge", "2i", 0.4201, 0.3829, 0.7954], ["Ge", "2i", 0.4597, 0.1673, 0.2221], ["O", "2i", 0.2168, 0.4232, 0.6074], ["O", "2i", 0.2272, 0.0656, 0.388], ["O", "2i", 0.2532, 0.7743, 0.1916], ["O", "2i", 0.2483, 0.0067, 0.7982], ["O", "2i", 0.2654, 0.3049, 0.0102], ["O", "2i", 0.4163, 0.6551, 0.7142]], "relaxed_in": "r²SCAN", "starting_structure": "a calculated one from the Open Quantum Materials Database"}, "values": {"static_permittivity": 8.26, "electronic_permittivity": 3.22, "ionic_permittivity": 5.04, "refractive_index": 1.79, "principal_refractive_indices": [1.753, 1.806, 1.823], "birefringence": 0.071, "reflectance_below_the_gap": 0.081, "electronic_polarisability_Å3_per_formula_unit": 25.5, "static_permittivity_tensor": [[8.5, 0.81, 0.37], [0.81, 8.79, 0.17], [0.37, 0.17, 7.48]], "electronic_permittivity_tensor": [[3.14, -0.1, 0.01], [-0.1, 3.21, -0.03], [0.01, -0.03, 3.31]], "born_charges_e": [{"site": "Y", "mean": 3.84, "tensor": [[3.59, 0.04, 0.04], [0.08, 3.99, 0.01], [0.17, 0.03, 3.95]]}, {"site": "Cu", "mean": 1.93, "tensor": [[2.06, -0.48, -0.06], [-0.61, 1.53, -0.08], [-0.11, -0.14, 2.19]]}, {"site": "Ge1", "mean": 3.41, "tensor": [[3.08, -0.08, 0.29], [-0.2, 3.7, -0.47], [0, -0.14, 3.46]]}, {"site": "Ge2", "mean": 3.47, "tensor": [[3.34, -0.11, -0.29], [0.13, 3.51, 0.32], [-0.04, 0.09, 3.57]]}, {"site": "O1", "mean": -2.04, "tensor": [[-1.99, -0.33, -0.71], [-0.36, -2.17, 0.17], [-0.61, 0.27, -1.97]]}, {"site": "O2", "mean": -2.11, "tensor": [[-2.19, -0.07, 0.85], [-0.13, -2.06, -0.15], [0.77, -0.28, -2.09]]}, {"site": "O3", "mean": -1.88, "tensor": [[-2.01, 0.76, 0], [0.79, -1.75, 0.04], [-0.03, 0.07, -1.9]]}, {"site": "O4", "mean": -1.87, "tensor": [[-1.92, 0.61, 0.11], [0.73, -1.84, -0.07], [0.08, -0.11, -1.84]]}, {"site": "O5", "mean": -1.79, "tensor": [[-1.37, -0.03, -0.03], [-0.05, -1.26, 0.07], [-0.03, 0.07, -2.74]]}, {"site": "O6", "mean": -1.99, "tensor": [[-1.55, -0.54, -0.22], [-0.68, -2.89, 0.11], [-0.26, 0.06, -1.54]]}], "infrared_active_frequencies_cm-1": [87, 137, 147, 170, 192, 210, 217, 226, 231, 255, 266, 275, 284, 316, 330, 387, 418, 449, 486, 545, 555, 733, 757, 768, 803, 858, 880], "permittivity_that_each_adds": [0.01, 0.13, 0.06, 0.1, 0.76, 0.07, 0.22, 0.44, 0.26, 0.2, 0.29, 0.17, 0.14, 0.07, 0.08, 0.14, 0.5, 0.51, 0.07, 0.09, 0.02, 0.2, 0.23, 0.21, 0.0, 0.04, 0.03], "other_optical_frequencies_cm-1": [82, 107, 124, 129, 145, 166, 180, 209, 232, 245, 270, 279, 296, 314, 358, 396, 405, 424, 481, 543, 563, 744, 773, 793, 830, 845, 886], "highest_polar_longitudinal_frequency_cm-1": 908}, "ground_state": {"method": "r²SCAN", "program": "dft", "energy_above_hull_meV_per_atom": 25, "magnetic_order": "ferromagnetic", "kind_of_order_is_decided_in_this_method": false}, "notes_on_the_results": {"notes": ["Of the 5.04 that the ions add to the mean permittivity, 0.76 comes from the vibration at 192 cm⁻¹ (kinetic energy 41% O, 28% Y, 21% Cu and 10% Ge), 0.51 from that at 449 cm⁻¹ (77% O and 15% Ge) and 0.50 from that at 418 cm⁻¹ (79% O and 14% Ge). The lowest vibration that adds 0.1 or more is at 137 cm⁻¹ (50% O, 25% Ge and 19% Cu), and adds 0.13. The polar vibrations' mean frequency, weighted by what each adds and taken over inverse squares, is 261 cm⁻¹.", "The lowest optical vibration's kinetic energy is 46% Ge, 33% O and 21% Y, and the highest one's 97% O.", "The structure's symmetry forbids piezoelectricity.", "For comparison, the crystal was relaxed again and calculated wholly in PBEsol, with a U of 7 eV on Cu. Its volume there is 0.6% smaller. Its gap on the k-mesh is then 2.22 eV. That gives a mean electronic permittivity of 3.73 and a static one of 9.23, with the lowest vibration at 78 cm⁻¹. That relaxation, and any run in PBEsol with phonons or Berry phases, count in this record's times, but not in its values.", "The remaining notes are on the crystal's structure and ground state.", "The magnetic order is undecided, since the lowest states are too close to rank with confidence.", "The gap depends on the order: in r²SCAN and on the same k-points, another state, with opposed spins and no net moment, has a gap that is 0.08 eV wider.", "Without a U, the gap in r²SCAN of a compound with moments on an open d shell can be several times too narrow."]}, "run_times": {"this_property": ["r²SCAN finite-difference Γ-point phonons with their ground state (19 atoms, 72 k-points, spin-polarised): 9.2 min on 16 vCPUs (AMD EPYC).", "r²SCAN single point with Berry-phase polarisation, 58 runs (19 atoms, 96 k-points, spin-polarised): 16 to 83 s each on 16 vCPUs (AMD EPYC), summing to 24 min.", "HSE06 single point (19 atoms, 24 k-points, spin-polarised): 33 s on 16 vCPUs (AMD EPYC).", "HSE06 DFPT permittivity and Born charges with their ground state (19 atoms, 24 k-points, further k-points of its own for the field's response, spin-polarised): 6.2 min on 32 vCPUs (AMD EPYC).", "PBEsol+U single point, 5 runs (19 atoms, spin-polarised): from 13 s (45 k-points) to 90 s (160 k-points) on 4 vCPUs, summing to 2.4 min.", "PBEsol+U search for the lowest filling of the orbitals, 2 runs (19 atoms, 12 k-points, spin-polarised, light settings): 10 to 15 s each on 4 vCPUs.", "PBEsol+U relaxation (19 atoms, 45 k-points, spin-polarised, 7 steps): 5 s on one H100 GPU.", "PBEsol+U single point with band energies, 3 runs (19 atoms, 160 k-points, spin-polarised): from 38 s (bands at 30 k-points) to 2.7 min (bands at 160 k-points) on 4 vCPUs, summing to 4.3 min.", "PBEsol+U DFPT Γ-point phonons, permittivity and Born charges with their ground state (19 atoms, 72 k-points, further k-points of its own for the field's response, spin-polarised): 3.3 min on 16 vCPUs (AMD EPYC).", "Together these used 14 vCPU-hours and 5 s of an H100."]}}